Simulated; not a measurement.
{"formula": "BiScO3", "space_group": "C2/c", "property": "doping limits", "method": {"name": "r²SCAN supercells of the charged native defects, at one k-point, corrected for their size, and set against HSE06's band edges", "program": "VASP 6.6.1, with our DFT code for the band edges and the permittivity, and pydefect 0.10.1 for the correction", "known_error": "Where two crystals' limits differed by 0.75 eV or more, the one with the lower value had reached the higher measured carrier density in 26 of 26 p-type pairs, mostly against three oxides, and 36 of 47 n-type ones, and in wide gaps the limits can be too hopeful by 0.7 eV or more."}, "notes": ["The limits are from vacancies of Bi, Sc and O; interstitial Bi, Sc and O; the antisites O on Sc, O on Bi, Sc on O, Bi on O and Bi on Sc. Of the sites of O, only three were calculated. Net charges are in brackets, with any spin. With its electrons paired, each is taken at its usual charges, or, if it has none, at growing charges of both signs, up to one that is too great for it, and beyond 4 only as far as its ions' full charges lead. Unpaired electrons are tried where one of those states has a level for them. A listed state needn't be the defect's stable one anywhere in the gap, and at a high charge may include carriers that the host traps beside it. The supercell has 60 atoms, and its images lie 9.9 Å apart. There, at one mean-value k-point, away from Γ, VASP relaxed 144 defect structures with PBEsol, and then, with r²SCAN, each defect's best at each charge that it held. A relaxation stops, often at its first step in the second functional, once it is predicted to gain under 4 meV more in the first or 8 meV in the second, and that gain is counted. One that runs out of steps may have up to 50 meV left. The size correction (after Kumagai and Oba) uses a static permittivity of 22 to 55 by axis.", "A limit is the Fermi level at which the first of these native defects costs nothing, and says nothing of whether a dopant dissolves or is shallow.", "The remaining notes are on the crystal's structure and ground state.", "With spin–orbit coupling a gap in r²SCAN is usually too narrow, so it needn't be nearer the real one than the gap without."], "values": {"host_band_gap_eV": 3.89, "p_type_limit_above_valence_band_eV": 1.25, "n_type_limit_below_conduction_band_eV": null, "growth_for_these_limits": "the best for each doping"}, "structure": {"cell": {"a": 9.889, "b": 5.834, "c": 10.063, "beta": 108.47}, "sites": [["Bi", "8f", 0.1354, 0.1826, 0.6337], ["Sc", "4c", 0.25, 0.25, 0], ["Sc", "4e", 0, 0.2479, 0.25], ["O", "8f", 0.0809, 0.182, 0.082], ["O", "8f", 0.1474, 0.0317, 0.8344], ["O", "8f", 0.1602, 0.4642, 0.3673]], "relaxed_in": "r²SCAN", "starting_structure": "a calculated one from the Materials Project"}, "ground_state": {"method": "r²SCAN", "program": "our DFT code", "energy_above_hull_meV_per_atom": 25, "magnetic_order": "none"}, "notes_on_the_results": {"notes": ["Aligned by the mean electrostatic potential, HSE06's valence-band top lies 0.48 eV below r²SCAN's, and its conduction-band bottom 0.19 eV above r²SCAN's, whose gap is 3.21 eV with the supercell's settings. These values leave out spin–orbit coupling, which narrows the ground state's gap by 0.28 eV. The chemical potentials are bounded by the crystal's competing phases, calculated in our DFT code with r²SCAN at 0 K, and by O₂ at 1000 K and 1 bar, with free energies from CODATA and the NIST-JANAF tables. Any lower form of its own formula is ignored. These energies put the crystal 25 meV per atom above its competing phases of other formulas, which is within the functional's error, so it is taken as level with them, which narrows the chemical potentials' range or fixes them.", "p-type limit: 1.25 eV, counted from the valence-band top into the gap. With the Fermi level there, Bi on Sc (2+) costs nothing. This is with chemical potentials, counted from the elements at 0 K, of −1.56 eV for Bi, −7.99 eV for Sc and −1.10 eV for O, in equilibrium with O₂ gas at 1000 K and 1 bar, solid Bi₂O₃ from the Materials Project and solid Sc₂O₃ from the Materials Project.", "In that growth, with the Fermi level at the valence-band top, the formation energies, in the order in which the donors would pin it, are −2.49 eV for Bi on Sc (2+), −2.27 eV for the O vacancy (2+), −2.79 eV for Sc on O (5+), −0.50 eV for Bi on Sc (+, spin 1/2), −2.31 eV for Bi on O (5+), −0.66 eV for interstitial Bi (4+, spin 1/2), −0.39 eV for interstitial Sc (3+), −0.18 eV for Bi on O (4+, spin 1/2), 0.14 eV for Sc on O (4+, spin 1/2), 0.33 eV for interstitial Bi (3+), 1.57 eV for Bi on O (3+), 0.78 eV for the O vacancy (+, spin 1/2), 2.83 eV for Sc on O (3+), 2.39 eV for interstitial Sc (2+, spin 1/2), 4.27 eV for O on Bi (2+, spin 1/2), 4.46 eV for Bi on O (2+, spin 1/2), 5.78 eV for Sc on O (2+, spin 1/2), 4.53 eV for O on Bi (+), 5.19 eV for O on Sc (+), 6.75 eV for Bi on O (+) and 9.21 eV for Sc on O (+). For interstitial Bi (5+), a lower form of interstitial Bi (3+), interstitial Bi (2+), O on Sc (3+), O on Bi (3+), a lower form of Sc on O (+), a lower form of Sc on O (3+), a lower form of Sc on O (5+), a lower form of Bi on O (+), a lower form of Bi on O (3+) and a lower form of Bi on O (5+) there is only a rough estimate from PBEsol, by which each would pin the Fermi level later. Bi on Sc (2+) has 6 O at 2.07 to 2.14 Å, where Sc had 6 O at 2.09 to 2.15 Å.", "n-type limit: not settled, since the whole cell rearranged around one form of O on Sc (5−), which might pin first. The structures that did settle put it at 0.91 eV or more, counted from the conduction-band bottom into the gap. With the Fermi level at that value, the Bi vacancy (3−) costs nothing. This is with chemical potentials, counted from the elements at 0 K, of 0.00 eV for Bi, −6.43 eV for Sc and −2.14 eV for O, in equilibrium with elemental Bi, solid Bi₂O₃ from the Materials Project and solid Sc₂O₃ from the Materials Project.", "In that growth, with the Fermi level at the conduction-band bottom, the formation energies, in the order in which the acceptors would pin it, are −2.72 eV for the Bi vacancy (3−), −2.24 eV for the Sc vacancy (3−), −1.39 eV for interstitial O (2−), −3.19 eV for O on Bi (5−), −1.60 eV for O on Sc (4−, spin 1/2), −1.57 eV for O on Bi (4−, spin 1/2), −0.38 eV for O on Sc (5−), −0.16 eV for O on Bi (3−), 0.95 eV for O on Sc (3−), 1.27 eV for the Sc vacancy (2−, spin 1/2), 4.48 eV for Bi on O (4−, spin 1/2), 1.17 eV for interstitial O (−, spin 1/2), 4.55 eV for Bi on O (3−), 3.14 eV for O on Bi (2−, spin 1/2), 3.38 eV for O on Sc (2−, spin 1/2), 5.51 eV for Bi on O (2−, spin 1/2), 5.13 eV for O on Bi (−), 5.27 eV for Bi on O (−) and 6.05 eV for O on Sc (−). Where a defect costs more at a greater charge, by these energies it never takes that charge with the Fermi level in the gap. For O on Sc (6−), Sc on O (−) and Sc on O (3−) there is only a rough estimate from PBEsol, by which each would pin the Fermi level later. Around the Bi vacancy (3−), its 4 nearest O (at first 2.17 to 2.52 Å away) move by 0.1 to 0.6 Å outwards.", "HSE06 often falls short in a gap this wide. DD-RSH-CAM, a hybrid whose exact exchange follows the crystal's screening in r²SCAN, puts the band edges 4.5 eV apart, by our DFT code and without spin–orbit coupling. In oxides that is often 0.5 eV or more too wide. With its edges in place of HSE06's, the same defects would give a p-type limit of 1.65 eV. In our tests on four oxides and nitrides, published n-type limits lay within about 0.2 eV of DD-RSH-CAM's, and three p-type ones between the two hybrids'.", "A hole or an electron in a wide orbital that is made of a band's own states is taken to move with that band's edge from r²SCAN to HSE06. The formation energies above include that change, which is 0.48 eV for O on Bi (2+, spin 1/2), 0.48 eV for the Sc vacancy (2−, spin 1/2) and 0.48 eV for O on Bi (2−, spin 1/2).", "The remaining notes are on the crystal's structure and ground state.", "The crystal's relaxation began in space group Cc with 20 atoms in the primitive cell, and ended within 0.03 Å of the higher symmetry of space group C2/c.", "Without spin–orbit coupling, a wide gap in r²SCAN of an oxide of Bi is typically within about 10% of the measured edge of absorption."]}, "run_times": {"this_property": ["Our DFT code, r²SCAN single point (20 atoms, 32 k-points): 11 s on 4 vCPUs (AMD EPYC).", "Our DFT code, r²SCAN single point (20 atoms, 192 k-points): 18 s on 16 vCPUs (AMD EPYC).", "Our DFT code, HSE06 single point with band energies (20 atoms, 24 k-points, bands at 1 k-point): 76 s on 16 vCPUs (AMD EPYC).", "Our DFT code, r²SCAN single point with band energies (20 atoms, 64 k-points, bands at 4 k-points): 17 s on 4 vCPUs (AMD EPYC).", "Our DFT code, r²SCAN DFPT Γ-point phonons, permittivity and Born charges with their ground state (20 atoms, 32 k-points, further k-points of its own for the field's response): 2.5 min on 4 vCPUs (AMD EPYC 9R45).", "Our DFT code, r²SCAN DFPT Γ-point phonons with their ground state (20 atoms, 147 k-points): 7 s on one H100 GPU.", "pydefect, finite-size charge corrections, 185 runs: 1 to 3 s each on 4 vCPUs, summing to 7.4 min.", "Our DFT code, r²SCAN DFPT permittivity and Born charges with their ground state (20 atoms, 32 k-points, further k-points of its own for the field's response): 78 s on 16 vCPUs (Intel Xeon).", "Our DFT code, RPA@r²SCAN dielectric matrix at one q-point with its ground state (20 atoms, 3 k-points, 1,148 empty bands, 150 eV screening cutoff): 38 s on 16 vCPUs (AMD EPYC).", "Our DFT code, DD-RSH-CAM single point (20 atoms, 24 k-points): 78 s on 16 vCPUs (AMD EPYC).", "Our DFT code, DD-RSH-CAM's screened stand-in single point with band energies (20 atoms, 24 k-points, bands at 1 k-point): 1.8 min on 16 vCPUs (AMD EPYC).", "Its runs, timed or not, include those on the perfect crystal, and any on an element, but not those behind its hull of competing phases."]}}